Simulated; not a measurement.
{"formula": "Li2LaYTe4", "space_group": "P2/m", "property": "relaxed structure and formation energy", "method": {"name": "r²SCAN+rVV10", "program": "dft"}, "notes": ["A learned potential took the relaxation's first steps, and DFT finished it. No distortion of lower symmetry was looked for, except any that an order of spins or orbitals brings, so the crystal may be unstable against one.", "The values with spin–orbit coupling rest on a further run, with no atom moved. All the others leave it out.", "The hull is built from a list of measured and predicted phases of these elements, in the same method. Most of those were relaxed by a learned potential and then loosely by DFT, which in a few left the potential's cell as it was.", "In our tests the cohesive energies of 22 transition metals missed by 0.4 eV per atom on average, and a compound carries its elements' errors in proportion.", "A label such as Li1 counts that element's sites, in the structure's order.", "The formation energy is relative to bcc Li, double hcp La, hcp Y (ferromagnetic in r²SCAN+rVV10, unlike the real metal; the moments lower that metal by about 40 meV per Y atom) and trigonal Te.", "Our list of phases has no other structure of this formula, so none was compared.", "The gap in r²SCAN+rVV10 is typically 20 to 30% too narrow, by our tests.", "With spin–orbit coupling a gap in r²SCAN+rVV10 is usually too narrow, so it needn't be nearer the real one than the gap without."], "values": {"formation_energy_eV_per_atom": -1.553, "energy_above_hull_meV_per_atom": 23, "cohesive_energy_eV_per_atom": 4.28, "band_gap_eV": 1.3, "gap_is_direct": false, "least_direct_gap_eV": 1.31, "density_g_per_cm3": 5.22, "volume_Å3_per_atom": 29.93, "magnetic_order": "none", "formation_energy_with_spin_orbit_eV_per_atom": -1.546, "band_gap_with_spin_orbit_eV": 1.08, "least_direct_gap_with_spin_orbit_eV": 1.09, "dimensions_of_bonding": 3, "is_polar": false, "nearest_neighbours_Å": {"Li–Te": 3.01, "Y–Te": 3.09, "La–Te": 3.19}, "neighbours": {"Li1": "6 Te (4 at 3.11 and 2 at 3.13 Å) [LiTe₆ octahedron, angles 86 to 94°]", "Li2": "6 Te (2 at 3.01 and 4 at 3.02 Å) [LiTe₆ octahedron, angles 86 to 94°]", "La": "6 Te (4 at 3.19 and 2 at 3.20 Å) [LaTe₆ octahedron]", "Y": "6 Te (2 at 3.09 and 4 at 3.10 Å) [YTe₆ octahedron]", "Te1": "3 Li (2 at 3.02 and 1 at 3.13 Å), 1 Y at 3.09 Å and 2 La at 3.19 Å", "Te2": "3 Li (1 at 3.01 and 2 at 3.11 Å), 2 Y at 3.10 Å and 1 La at 3.20 Å"}, "lowest_mixture_of_other_formulas": [{"formula": "LiYTe2", "space_group": "R-3m", "share_of_atoms": 0.5, "formation_energy_eV_per_atom": -1.532, "structure_is_by_analogy": true}, {"formula": "La2Te3", "space_group": "Pnma", "share_of_atoms": 0.312, "formation_energy_eV_per_atom": -1.885, "structure_is_by_analogy": true}, {"formula": "Li2Te", "space_group": "Fm-3m", "share_of_atoms": 0.188, "formation_energy_eV_per_atom": -1.178, "structure_is_from": "the Materials Project"}], "energy_above_that_mixture_meV_per_atom": 23}, "structure": {"cell": {"a": 7.487, "b": 4.429, "c": 7.682, "beta": 109.94}, "sites": [["Li", "1a", 0, 0, 0], ["Li", "1f", 0, 0.5, 0.5], ["La", "1e", 0.5, 0.5, 0], ["Y", "1g", 0.5, 0, 0.5], ["Te", "2m", 0.2377, 0, 0.7354], ["Te", "2n", 0.2431, 0.5, 0.2578]], "relaxed_in": "r²SCAN+rVV10", "before_relaxation": {"source": "a calculated one from the Alexandria database", "space_group": "P2/m", "cell": {"a": 7.517, "b": 4.452, "c": 7.713, "beta": 109.91}, "sites": [["Li", "1a", 0, 0, 0], ["Li", "1f", 0, 0.5, 0.5], ["La", "1e", 0.5, 0.5, 0], ["Y", "1g", 0.5, 0, 0.5], ["Te", "2m", 0.2379, 0, 0.736], ["Te", "2n", 0.2428, 0.5, 0.2575]]}}, "notes_on_the_results": {"notes": ["Through its 6 Te, Li1 shares edges with 6 Li, 4 La and 2 Y, and corners with 6 Y. Through its 6 Te, Li2 shares edges with 6 Li, 2 La and 4 Y, and corners with 6 La. Through its 6 Te, La shares edges with 6 Li, 2 La and 4 Y, and corners with 6 Li. Through its 6 Te, Y shares edges with 6 Li, 4 La and 2 Y, and corners with 6 Li.", "No moments survive from a start with parallel spins.", "The band gap is indirect, from Γ to the zone-boundary point k = (0.5, 0.5, −0.5). The least direct gap lies at Γ. Here k is in the reciprocal axes of the conventional cell."], "on_the_method": {"known_error": "On compounds with a large volume per atom in our tests, it missed measured formation enthalpies by 0.06 eV per atom and volumes by 1.7% on average. Its competing phases and elements may have used any of our builds. Put on one zero, their energies agreed within 0.13 meV per atom in nine of ten, but about one magnetic run in fifty ended in another state."}}, "run_times": {"relaxation_and_ground_state": ["The learned potential PET-MAD, first guess at the structure, which DFT may not use (8 atoms): 9 s on 4 vCPUs (AMD EPYC).", "r²SCAN+rVV10 single point, 2 runs (8 atoms): 8 s (32 k-points) and 15 s (45 k-points, spin-polarised) on 4 vCPUs (Intel Xeon).", "r²SCAN+rVV10 relaxation, 2 runs (8 atoms, 45 k-points): 13 s (3 steps) and 19 s (5 steps) on 4 vCPUs (Intel Xeon).", "r²SCAN+rVV10 relaxation (8 atoms, 168 k-points, 5 steps): 11 s on 16 vCPUs (Intel Xeon).", "r²SCAN+rVV10 single point with band energies (8 atoms, 45 k-points, bands at 108 k-points): 9 s on 16 vCPUs (Intel Xeon).", "r²SCAN+rVV10 single point with band energies (8 atoms, 45 k-points, bands at 20 k-points): 14 s on 4 vCPUs (Intel Xeon).", "r²SCAN+rVV10+SOC single point with band energies, 2 runs (8 atoms, 32 k-points): 6 s (with a search for the band edges over many further k-points) and 9 s (bands at 13 k-points) on 16 vCPUs.", "Together these used 15 vCPU-minutes."]}}